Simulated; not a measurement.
{"what": "the Si 2p XPS line, atom by atom", "series": ["the Si 2p line in this stack, by the atom's bonds and depth, with typical atoms of the commonest and the most unlike bondings", "the Si 2p line of Si in each bonding at an interface, from that of the Si there, by the stack"], "stack": "GaP on Si(001)", "model": "The clean cell has 192 atoms and is 10.9 × 10.9 Å in the plane. It repeats 16 Å of Si and 16 Å of GaP, with no vacuum. The cell is a coherent (001) superlattice of 16 Å of Si and 16 Å of GaP, with Si's r²SCAN lattice constant in the plane (a = 5.444 Å). The GaP is compressed by 0.1%. Each interface has a plane that is half Ga and half Si, whose Ga–Si and Si–P bonds balance, so that it has no charge. In r²SCAN a filled band of the interfaces reaches 0.06 eV into Si's gap. By symmetry it has no field, so any slope in its layers comes from the lone k-point. It was built from the ideal lattices, and r²SCAN relaxed its atoms and its period.", "method": "XPS binding energies by ΔSCF in VASP 6.6.1, with plane waves to 420 eV and PAW potentials, in the screened hybrid HSE06, the meta-GGA r²SCAN and the GGA PBEsol, each self-consistent. A binding energy is the total energy with one core electron taken from one atom, less the ground state's, with the atoms held. The valence electrons relax about the hole. The hole is spherical and has no spin, and the other core electrons are frozen, so there are no multiplets, spin–orbit splittings, satellites or widths. The structures were relaxed beforehand in our DFT code's HSE06. The runs have the one k-point (¼, ¼, ¼). The electron leaves the cell, and the hole's periodic images are removed by this study's own solution of Komsa and Pasquarello's model, with the layers' calculated optical permittivities. That leaves a lone hole at its nearest interface, with the thick layer on each side going on for ever, and with any layer of under 8.5 Å between them as it is. No layer has free carriers. The PAW files are Ga_d, P_GW and Si_GW. VASP's warning from BRMIX comes once, as a charged cell's run starts from neutral atoms' densities, and is harmless there. Where mixing didn't settle, a run went on by direct minimisation, and any error from FEXCP is that first try's.", "known_errors": "Against measurements, this study's HSE06 values (r²SCAN's at metals) were off on average by 0.32 eV (28.4%) in 55 shifts of atoms at interfaces or defects (with the right sign in 50 of the 51 of 0.3 eV or more), 0.33 eV (12.1%) in 16 shifts between layers (with the right sign in 16 of the 16 of 0.3 eV or more) and 0.42 eV (42% of a typical shift of 1 eV) in 38 lines counted from another element's or from a metal's Fermi level. Our marks are 25% with nine right signs in ten for each of the first two groups, and 0.5 eV for the third. By those, the first misses. Without GeO₂'s values, whose miss led us to change Ge's PAW file, the first group was 0.29 eV (26.6%) off, and the first misses. 49 more measured values have no calculated one. A measured peak's assignment to a bonding is itself often inferred, and some were measured on another shell, as Ga's and Ge's 3d. Of the shifts in the first two groups, Si's 36 were 0.20 eV (10.8%) off. As a test of the frozen core, HSE06's shifts between gas molecules were set against all-electron ΔSCF in PySCF: Si 2p was, on average over 5 shifts, 0.26 eV (12%) too large. In r²SCAN, a cell of twice the area moved six shifts in three clean stacks by up to 0.04 eV (4% of a shift of 1 eV), and a 4 × 4 mesh of k-points by up to 0.01. A shift between two layers includes this model's interface dipole. Its error can only be judged from the band offsets, which have the functional's own error too. In our DFT code's HSE06 its barrier for holes from Si into GaP, as a mean over its interfaces, is 0.30 eV (28%) under the median of 3 laboratories' measurements.", "conventions": "A shift is positive where the binding energy is higher, and counts from a layer's mean line in the clean stack: Si 2p from that of the Si. A mean line is that of the layer's regular inner atoms, with their mean initial state and the mean screening of up to three of them. A shift's initial-state part is that of the core's Kohn–Sham level in the ground state, and its final-state part is the rest, which comes from how the hole is screened. Each binding energy is calculated as a difference from the same line in a gas, and put on an absolute scale by the measured Si 2p at 107.3 eV in SiH₄ (as given in Ozaki, arXiv:1607.05544, 2016). A shift uses no measured value. The valence edge of Si is its bulk's, at the layer's middle in the clean stack, in each functional's own bands, and a crystal's includes spin–orbit coupling. Its distance from this cell's last filled level is our DFT code's, with r²SCAN's for PBEsol. A measurement from the Fermi level is higher by that level's height over the edge. An IAO charge is an atom's charge in our DFT code's intrinsic atomic orbitals, in HSE06, without the hole. Atoms keep their numbers in the clean stack. A depth counts from the plane that divides two layers, which an interface's own atoms can lie on either side of. Interface 1 is the (001) interface of Si under GaP. Interface 2 is the (001) interface of GaP under Si.", "mean_lines": [{"line": "Si 2p", "layer": "Si", "inner_atoms": 56, "of_which_a_hole_counts_in_the_mean": 1, "shift_eV": "the zero", "Si 2p binding energy from the valence edge of Si, eV": {"HSE06": 99.1, "r²SCAN": 99.25, "PBEsol": 99.57}, "standard_deviation_of_their_initial_state_shifts_in_PBEsol_eV": 0.02, "slope_of_the_layer's_initial_state_shifts_along_z_in_PBEsol_eV_per_nm": -0.04, "part of the line that is screening by the other layers, in the continuum model, eV": 0.0}], "atoms_with_a_hole": [{"atom": "Si89", "place": "1.4 Å into the Si from interface 1", "bonds_angstrom": {"Si98": 2.333, "Si86": 2.354, "Si81": 2.354, "Ga101": 2.363}, "iao_charge": -0.05, "Si 2p shift, eV": {"HSE06": -0.22, "r²SCAN": -0.22, "PBEsol": -0.2}, "parts_of_PBEsol's_shift_eV": {"initial_state": -0.21, "final_state": 0.01}}, {"atom": "Si5", "place": "at interface 2", "bonds_angstrom": {"P189": 2.301, "P185": 2.301, "Si9": 2.333, "Si13": 2.334}, "iao_charge": 0.24, "Si 2p shift, eV": {"HSE06": 0.97, "r²SCAN": 0.95, "PBEsol": 0.83}, "parts_of_PBEsol's_shift_eV": {"initial_state": 0.76, "final_state": 0.07}}, {"atom": "Si17", "place": "2.7 Å into the Si from interface 2", "bonds_angstrom": {"Si15": 2.351, "Si9": 2.351, "Si25": 2.356, "Si31": 2.357}, "iao_charge": 0.02, "Si 2p shift, eV": {"HSE06": 0.07, "r²SCAN": 0.07, "PBEsol": 0.07}, "parts_of_PBEsol's_shift_eV": {"initial_state": 0.06, "final_state": 0.01}}, {"atom": "Si53", "place": "8.1 Å into the Si from interface 2", "bonds_angstrom": {"Si41": 2.353, "Si46": 2.354, "Si61": 2.356, "Si58": 2.356}, "iao_charge": 0.0, "Si 2p shift, eV": {"HSE06": 0.0, "r²SCAN": 0.0, "PBEsol": 0.0}, "parts_of_PBEsol's_shift_eV": {"initial_state": 0.0, "final_state": 0.0}}], "agreement_of_the_functionals_on_those_shifts": {"margin": 0.1, "all methods": {"on_each_atom's_sign": {"agree": 2, "disagree": 0, "too_close_to_tell": 2}, "on_each_pair's_order": {"agree": 5, "disagree": 0, "too_close_to_tell": 1}}, "r²SCAN against HSE06": {"on_each_atom's_sign": {"agree": 2, "disagree": 0, "too_close_to_tell": 2}, "on_each_pair's_order": {"agree": 5, "disagree": 0, "too_close_to_tell": 1}, "mean_difference": -0.005, "mean_absolute_difference_as_percent_of_the_mean_size": 1.6, "mean_absolute_difference_in_changes_between_atoms_as_percent_of_their_mean_size": 1.6}, "PBEsol against HSE06": {"on_each_atom's_sign": {"agree": 2, "disagree": 0, "too_close_to_tell": 2}, "on_each_pair's_order": {"agree": 5, "disagree": 0, "too_close_to_tell": 1}, "mean_difference": -0.03, "mean_absolute_difference_as_percent_of_the_mean_size": 12.7, "mean_absolute_difference_in_changes_between_atoms_as_percent_of_their_mean_size": 13.2}}, "PBEsol's initial-state shifts of all the Si atoms, with no hole": [{"layer": "Si", "bonded_to": "three Si and one Ga", "atoms": 16, "mean_eV": -0.18, "range_eV": [-0.21, -0.16]}, {"layer": "Si", "bonded_to": "two P and two Si", "atoms": 8, "mean_eV": 0.74, "range_eV": [0.72, 0.76]}, {"layer": "Si", "bonded_to": "four Si", "atoms": 72, "mean_eV": 0.01, "range_eV": [-0.04, 0.06]}], "median minutes for one hole on 32 CPUs, with each functional starting from the last one's orbitals": {"PBEsol": 3.4, "r²SCAN": 5.6, "HSE06": 21.2}, "run_times": ["single points of the ground state in VASP, in PBEsol, then r²SCAN, then HSE06 (192 atoms): 2,430 s on 32 vCPUs (AMD EPYC).", "single points with a core hole in VASP, in PBEsol, then r²SCAN, then HSE06, 4 runs (192 atoms): 1,702 to 2,165 s each on 32 vCPUs (AMD EPYC, Intel Xeon)."]}